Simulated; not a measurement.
{"formula": "C22F14", "space_group": "P2_1/c", "property": "electric field gradients and quadrupole couplings", "method": {"name": "r²SCAN+rVV10", "program": "dft", "known_error": "In our tests on 74 crystals, 83 quadrupole couplings of various elements lay typically 10% from the measured ones, and within 25% four times in five, though small ones can be far off."}, "notes": ["The gradients are for atoms at rest. Vzz is the tensor's principal value of largest size. A site's number counts its element's sites in the structure's order."], "caution": "The crystal's structure or ground state is in some doubt; see the notes after the results.", "structure": {"cell": {"a": 15.327, "b": 4.335, "c": 11.312, "beta": 91.69}, "sites": [["C", "4e", 0.015, 0.2237, 0.086], ["C", "4e", 0.0702, 0.6163, 0.4327], ["C", "4e", 0.086, 0.1166, 0.0229], ["C", "4e", 0.1418, 0.7219, 0.3691], ["C", "4e", 0.1719, 0.2239, 0.0412], ["C", "4e", 0.2262, 0.6128, 0.3872], ["C", "4e", 0.242, 0.1194, 0.9776], ["C", "4e", 0.2981, 0.7179, 0.3218], ["C", "4e", 0.3285, 0.2333, 0.9947], ["C", "4e", 0.3798, 0.6007, 0.3411], ["C", "4e", 0.3948, 0.1302, 0.9274], ["F", "4e", 0.0294, 0.0601, 0.6683], ["F", "4e", 0.1279, 0.5613, 0.7867], ["F", "4e", 0.1869, 0.0598, 0.6235], ["F", "4e", 0.288, 0.5628, 0.7397], ["F", "4e", 0.3469, 0.0491, 0.575], ["F", "4e", 0.4465, 0.702, 0.2805], ["F", "4e", 0.4743, 0.2481, 0.9399]], "relaxed_in": "r²SCAN+rVV10", "starting_structure": "a measured one from the Crystallography Open Database"}, "values": {"sites": {"C1": {"Vzz_1e21_V_per_m2": 3.84, "asymmetry": 0.75, "Vzz_axis": "towards a neighbouring F"}, "C2": {"Vzz_1e21_V_per_m2": 1.1, "asymmetry": 0.38, "Vzz_axis": "at 90° to its shortest bond (to C)"}, "C3": {"Vzz_1e21_V_per_m2": 1.1, "asymmetry": 0.38, "Vzz_axis": "at 89° to its shortest bond (to C)"}, "C4": {"Vzz_1e21_V_per_m2": 3.89, "asymmetry": 0.71, "Vzz_axis": "towards a neighbouring F"}, "C5": {"Vzz_1e21_V_per_m2": 3.9, "asymmetry": 0.7, "Vzz_axis": "towards a neighbouring F"}, "C6": {"Vzz_1e21_V_per_m2": 0.97, "asymmetry": 0.66, "Vzz_axis": "at 90° to its shortest bond (to C)"}, "C7": {"Vzz_1e21_V_per_m2": 0.97, "asymmetry": 0.66, "Vzz_axis": "at 89° to its shortest bond (to C)"}, "C8": {"Vzz_1e21_V_per_m2": 4.11, "asymmetry": 0.47, "Vzz_axis": "towards a neighbouring F"}, "C9": {"Vzz_1e21_V_per_m2": 4.08, "asymmetry": 0.48, "Vzz_axis": "towards a neighbouring F"}, "C10": {"Vzz_1e21_V_per_m2": 3.93, "asymmetry": 0.59, "Vzz_axis": "towards a neighbouring F"}, "C11": {"Vzz_1e21_V_per_m2": 3.99, "asymmetry": 0.57, "Vzz_axis": "towards a neighbouring F"}, "F1": {"Vzz_1e21_V_per_m2": 28.5, "asymmetry": 0.25}, "F2": {"Vzz_1e21_V_per_m2": 28.6, "asymmetry": 0.24}, "F3": {"Vzz_1e21_V_per_m2": 28.6, "asymmetry": 0.23}, "F4": {"Vzz_1e21_V_per_m2": 29.0, "asymmetry": 0.17}, "F5": {"Vzz_1e21_V_per_m2": 29.0, "asymmetry": 0.18}, "F6": {"Vzz_1e21_V_per_m2": 29.0, "asymmetry": 0.16}, "F7": {"Vzz_1e21_V_per_m2": 29.0, "asymmetry": 0.16}}}, "ground_state": {"method": "r²SCAN+rVV10", "program": "dft", "energy_above_hull_meV_per_atom": 304, "magnetic_order": "none"}, "notes_on_the_results": {"notes": ["By Löwdin's projections, C11's p orbital along the axis of Vzz holds 0.71 electrons, and the two across it 1.04 each on average; C8's p orbital along the axis of Vzz holds 0.70 electrons, and the two across it 1.05 each on average; C9's p orbital along the axis of Vzz holds 0.70 electrons, and the two across it 1.05 each on average. These counts move charge from anions to cations, so they compare only between sites with like neighbours, and to about 0.03 electron. In our tests such counts followed large changes of a gradient, but not always those of about 10%.", "The remaining notes are on the crystal's structure and ground state.", "Its volume ends 6% smaller than in the measured structure from which it began. The calculation leaves out thermal and zero-point expansion.", "In r²SCAN+rVV10, a gap as narrow as this crystal's is often half the real one, or less."]}, "run_times": {"this_property": ["r²SCAN+rVV10 single point with electric field gradients (72 atoms, 60 k-points): 39 s on 16 vCPUs (Intel Xeon).", "r²SCAN+rVV10 single point (72 atoms, 60 k-points): 53 s on 16 vCPUs (Intel Xeon).", "Together these used 25 vCPU-minutes."]}}